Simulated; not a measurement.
{"material": "amorphous Si₇₂La₂₈ oxide", "nominal_atomic_percent": {"La": 9.79, "O": 65.03, "Si": 25.17}, "how_its_cells_were_made": "The learned potential PET-MAD-S 1.6 cooled 6 melts of about 102 atoms (starting temperature 3700 to 4100 K) at 81 to 91 K/ps, with its pressure corrected to DFT's, to 45% of their starting temperature, and then to 300 K in a few ps. VASP, in r²SCAN+rVV10 without spin, then relaxed each glass's atoms and volume at 0 K. Springs kept the hot anions from pairing. So fast a quench leaves more disorder than a real glass has, and the composition may really crystallise or unmix.", "cell": "Number 5 of 6. One cell's values scatter about the glass's.", "atoms_in_the_cell": {"La": 10, "O": 65, "Si": 25}, "structure": {"method": "A learned potential's quench, last relaxed in r²SCAN+rVV10 by our DFT code.", "cubic_cell_side_angstrom": 11.291, "positions_angstrom": {"La": [[2.93, 2.84, 4.77], [7.9, 0.21, 8.8], [10.91, 0.97, 3.21], [7.62, 2.77, 6.26], [9.36, 3.04, 10.77], [7.58, 7.37, 5.18], [7.18, 6.86, 0.6], [10.57, 8.53, 2.09], [4.54, 3.59, 0.54], [4.75, 6.09, 8.35]], "O": [[11.01, 5.22, 7.47], [9.45, 10.45, 3.06], [2.81, 1.8, 9.95], [6.13, 9.73, 8.97], [8.74, 4.55, 2.9], [4.28, 3.93, 3.3], [3.96, 0.46, 5.31], [0.71, 10.57, 1.93], [1.72, 7.26, 6.5], [1.39, 2.91, 3.11], [7.07, 11.16, 2.16], [0.6, 5.91, 10.53], [7.08, 7.29, 9.59], [2.78, 0.46, 0.9], [4.14, 10.56, 7.57], [10.61, 7.79, 9.26], [10.57, 4.68, 4.88], [2.16, 9.7, 5.65], [5.7, 1.77, 0.94], [8.09, 8.68, 1.81], [3.69, 1.95, 7.36], [9.25, 7.17, 7.3], [6.05, 4.95, 1.74], [6.7, 3.3, 3.83], [10.92, 8.88, 6.64], [8.13, 2.31, 1.72], [1.56, 9.41, 8.14], [6.3, 7.71, 7.13], [1.92, 4.36, 0.89], [1.26, 6.84, 1.64], [1.68, 4.56, 6.03], [3.95, 10.68, 10.1], [6.15, 0.94, 6.93], [11.23, 2.74, 6.5], [7.79, 2.67, 8.93], [3.6, 7.42, 2.52], [8.5, 4.76, 6.89], [6.31, 4.5, 10.33], [9.69, 6.89, 0.35], [10.36, 10.16, 8.81], [11.16, 4.95, 2.37], [3.91, 5.74, 6.24], [0.64, 0.56, 7.65], [5.97, 4.03, 7.65], [6.2, 5.84, 4.25], [9.03, 2.23, 4.21], [9.27, 1.13, 7.07], [3.2, 6.54, 0.03], [1.11, 8.38, 3.57], [3.09, 10.46, 3.21], [2.75, 9.14, 0.87], [5.25, 2.27, 9.48], [1.26, 11.01, 10.15], [4.01, 8.2, 8.92], [11.04, 2.63, 1.14], [10.51, 2.18, 9.12], [5.28, 8.08, 0.55], [8.0, 0.83, 11.05], [9.48, 5.43, 9.45], [8.35, 9.2, 8.05], [2.19, 6.05, 4.14], [3.47, 4.15, 9.16], [9.67, 6.86, 3.65], [7.29, 9.38, 4.23], [1.53, 0.77, 4.61]], "Si": [[3.78, 7.87, 0.95], [10.06, 5.33, 3.48], [2.63, 10.9, 4.7], [1.74, 5.92, 0.38], [0.74, 3.67, 1.87], [2.45, 6.03, 5.75], [6.37, 3.44, 9.1], [0.08, 4.31, 6.22], [7.9, 9.92, 2.85], [7.13, 1.09, 1.11], [9.95, 8.63, 7.99], [4.58, 0.62, 6.83], [6.96, 8.37, 8.44], [1.27, 8.8, 6.66], [5.75, 4.64, 3.32], [2.71, 0.31, 10.58], [10.41, 6.56, 10.26], [4.46, 9.7, 8.92], [9.47, 5.64, 7.78], [8.17, 3.06, 3.16], [3.74, 2.61, 8.88], [2.07, 7.24, 3.06], [10.71, 1.65, 7.61], [0.63, 10.61, 8.72], [2.31, 10.44, 1.78]]}}, "density": {"method": "The volume that VASP's r²SCAN+rVV10 gave after the learned potential's quench.", "known_error": "It was 4% from the measured density (root mean square) in 45 oxide glasses and dense films.", "g_per_cm3": 3.61}, "thermal_conductivity": {"method": "Calculated by the harmonic theory of Allen and Feldman, in r²SCAN+rVV10 without spin, by our plane-wave PAW DFT code. That relaxed the cell's atoms again at its volume, to 0.003 eV/Å, and found its force constants by perturbation theory, at 500 eV and Γ. They were interpolated to 4×4×4 wavevectors, with the long-ranged forces of the Born charges. A mode's diffusivity sums its couplings to the others by the heat flux, and we gave that sum's delta function a Gaussian's standard deviation of 1.3 meV, which is four spacings of the lower half of the modes. The modes have Bose–Einstein statistics, and the structure is frozen at every temperature. Anharmonicity, the long free paths of sound waves, any electrons' heat and a film's interfaces are left out.", "known_error": "It usually reads low, and it failed its check on films. For about 55 bulk oxide glasses at room temperature, it gave a median 0.8 of the measured value, and 0.65 to 1.1 for eight in ten. About a quarter of those were measured as diffusivities, which we multiplied by our own heat capacities. For 19 oxide and nitride films the median was 0.8 too, but that range was 0.5 to 1.6, and it predicted the changes between one laboratory's films no better than assuming none. In–Zn and In–Ga–Zn oxides read 0.45 to 0.75, and no oxide of Hf or Zr could be checked. Other temperatures are nearly unchecked, and the cold values can be much lower still, as Si₃N₄'s was at 100 K.", "at_300_k_w_per_m_k": 0.629, "along_x_y_and_z_at_300_k_w_per_m_k": [0.559, 0.694, 0.635], "by_temperature_w_per_m_k": {"100 K": 0.34, "150 K": 0.449, "200 K": 0.527, "250 K": 0.585, "300 K": 0.629, "400 K": 0.692, "500 K": 0.733, "600 K": 0.759}}, "dielectric_response": {"method": "Perturbation theory in r²SCAN+rVV10 by our DFT code, on a shifted 2×2×2 mesh, with the ions' part from the harmonic modes at Γ. One soft mode can dominate that part in a cell.", "known_error": "These weren't themselves checked against measurements. In 356 oxide cells both constants were a median 2% above those of a method in VASP, whose static constant erred by about 25% against measured oxides. That one was 1.6 to 1.8 times too high for five of nine films with much La or Zr, and only 0.4 to 0.6 of the four highest measured constants, those of Nb₂O₅, SrTa₂O₆, LaLuO₃ and a bismuth borate.", "electronic_dielectric_constant": 2.77, "static_dielectric_constant": 8.45, "mean_born_charges_e": {"La": 3.9, "O": -1.85, "Si": 3.25}}, "run_times": ["r²SCAN+rVV10 relaxation, perturbation theory with a field and Allen–Feldman sums in our DFT code (100 atoms): 464 s on 16 vCPUs (AMD EPYC)."]}